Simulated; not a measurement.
{"what": "Decomposition of CH3C(CH2)NC(CH3)NCCH2 in the gas", "formula": "C7H10N2", "about": "The first step by which one uncharged molecule falls into two, in the gas, which competes with atomic layer deposition. Routes of several steps, chains of radicals, reactions between molecules and those on surfaces weren't searched, and any of them can be far faster. The molecule is a precursor, a co-reactant or a possible by-product of a cycle that deposits a conductor, and may never have been made. Formulas show which atoms are joined, and no multiple bonds.", "method": {"program": "The DFT code, in Gaussian basis sets, with all electrons and scalar relativity (X2C), but for the values that are marked as in plane waves.", "search": "The learned potential OrbMol-v2 searched each species' shapes, conformers and spins. It also ranked the breaking of every bond outside a ring, and the usual eliminations, in which an atom or group moves through a ring of up to six to another that then leaves. It sought the saddles of up to six with low products. DFT followed the loss of each ligand from a metal, and what the potential found likeliest of the rest. Retro-ene steps, those that break two bonds of a ring, and most within one alkyl group weren't searched.", "structures": "The lowest few forms of each low spin, and the saddles, were relaxed in PBE0-D3(BJ), which also gave the harmonic vibrations. That used x2c-TZVPPall on C and H, and the energies' basis on other atoms.", "energies": "Single points on those structures, each with a search for lower electronic states, in x2c-TZVPPall (quadruple zeta from K on) with added diffuse functions, and with no counterpoise correction. Open shells are unrestricted, and so is a singlet where that lowers it. Each species has the spin that is lowest in ωB97M-V, which is the main method, and a saddle has the molecule's. ωB97M(2) is a double hybrid, which can fail badly for a partly filled d shell.", "CCSD(T)": "On restricted Hartree–Fock orbitals, in x2c-TZVPPall, plus MP2's change on going to x2c-QZVPPall with added diffuse functions. Hf to Hg instead have cc-pwCVTZ-PP and cc-pwCVQZ-PP, with core potentials. The valence is correlated, with any shells just under it. It isn't extrapolated to a complete basis.", "plane_waves": "Four functionals that are used on metals' surfaces are shown for comparison, and enter no rate. They are PAW single points on the same structures and spins, with 10 Å or more between periodic images, and cutoffs centred on 510 or 570 eV. RPBE has no dispersion, and optB88-vdW is close kin to rev-vdW-DF2, so their agreement shows little.", "thermal_terms": "An ideal gas of rigid rotors with unscaled harmonic vibrations, in one conformer. The entropy of modes under about 100 cm⁻¹ is damped by Grimme's formula. All the methods share these terms, and the spin–orbit shift.", "charges_and_bond_orders": "Intrinsic charges come from the DFT code's own form of intrinsic atomic orbitals, and bond orders are Wiberg–Mayer indices in similar orbitals.", "rates": "A channel with a saddle has transition-state theory's rate, with no tunnelling. One without is a rough ceiling, as no path was calculated: the equilibrium constant, times the rate at which its products would rejoin at every collision of hard spheres 5 Å across. That ceiling and kT/h cap every channel. A barrier to rejoining, a change of spin or the need to line up can make the real rate lower by powers of ten. Each is then slowed to 100 Pa of N2 by Lindemann and Hinshelwood's formula, with strong collisions and harmonic states. They're forward rates alone, and an error of 10 kJ/mol changes one 8-fold at 300 °C. The shared entropies' error can be tenfold too, and isn't in the spread."}, "check_against_measurements": "On 36 measured main-group bond enthalpies (nearly all to H, halogens or alkyls, and none of them to Ga or In), ωB97M-V is off by a mean of 10 kJ/mol (3.1%), and passes the marks that were set beforehand. A check on 9 measured activation energies (of β-hydride elimination from alkyls of B, Al and Ga, and of the decay of SiH4, Si2H6 and GeH4) missed its marks, as only 5 gave a saddle in PBE0. With ωB97M-V added for such saddles, 9 of the same cases give one, and ωB97M-V is off by a mean of 10 kJ/mol (6.3%), and most on Si2H6, whose saddle lies under its products. Its changes between like molecules are 83% off, and too few are clear for a verdict. Those had too few cases like this molecule's fastest channel to check it. Against 5 measured rates of silanes' and aluminium alkyls' eliminations at high pressure, the rates were off by a mean factor of 18.1 in ωB97M-V, 19.8 in PBE0-D3(BJ) and 86.0 in r²SCAN-D4. As free-energy barriers, in ωB97M-V, 8 differences between them of over 0.2 eV (0.68 on average) were 29% off, and 100% had the right sign. So ωB97M-V missed our pass mark (tenfold, with differences under 50% off and 85% right in sign). No transition metal's rate was checked, nor the slowing at low pressure.", "searched": {"starts_of_the_molecule": 48, "channels_ranked_by_the_learned_potential": 15, "saddles_sought": 3, "saddles_that_it_found": 1}, "doubts": ["A molecule with a ring or a multiple bond often falls apart fastest by a shift of hydrogen, a retro-ene step or its ring's opening, which the total lacks.", "Some of these results are doubtful; see the notes after them."], "channels": [{"reaction": "CH3C(CH2)NC(CH3)NCCH2 → CH3C(CH2)NCCH3 + CH2CN", "how": "a covalent bond breaks", "products_less_the_molecule": {"enthalpy_at_298_K_kJ_per_mol": {"ωB97M-V": 241.4, "PBE0-D3(BJ)": 241.2, "r²SCAN-D4": 223.3, "ωB97M(2)": 236.2, "CCSD(T)": 228.3}, "agreement": "They agree on its sign, and span 18 kJ/mol, or 7% of ωB97M-V's.", "the_same_in_plane_waves": {"rev-vdW-DF2": 240.9, "r²SCAN+rVV10": 224.9, "optB88-vdW": 232.4, "RPBE": 195.6}, "PBE0-D3(BJ)_entropy_at_298_K_and_1_bar_J_per_mol_K": 185}, "ceiling_on_the_forward_rate_at_300_°C": {"log10_per_s_in_100_Pa_of_N2": {"ωB97M-V": -2.3, "PBE0-D3(BJ)": -2.3, "r²SCAN-D4": -0.6, "ωB97M(2)": -1.8, "CCSD(T)": -1.1}, "in_ωB97M-V": {"at_high_pressure": {"log10_per_s": -2.3, "Arrhenius_energy_kJ_per_mol": 242, "log10_of_the_prefactor_per_s": 19.7}, "log10_of_the_share_of_10_Pa_of_this_reactant_that_this_step_alone_would_split_at_equilibrium": -4.1}}}, {"reaction": "CH3C(CH2)NC(CH3)NCCH2 → CH3C(CH2)NCCH2 + CH2CNH", "how": "H moves from C to N through a ring of 4 atoms, and the bond between that N and C breaks", "products_less_the_molecule": {"enthalpy_at_298_K_kJ_per_mol": {"ωB97M-V": 120.1, "PBE0-D3(BJ)": 129.9, "r²SCAN-D4": 120.0, "ωB97M(2)": 125.7, "CCSD(T)": 123.9}, "agreement": "They agree on its sign, and span 10 kJ/mol, or 8% of ωB97M-V's.", "the_same_in_plane_waves": {"rev-vdW-DF2": 115.7, "r²SCAN+rVV10": 123.1, "optB88-vdW": 114.1, "RPBE": 82.9}, "PBE0-D3(BJ)_entropy_at_298_K_and_1_bar_J_per_mol_K": 168}, "saddle": {"notes": "It's the lowest of 40 tries with the learned potential, refined in PBE0-D3(BJ). It was followed downhill to both sides in PBE0-D3(BJ).", "over_the_molecule": {"enthalpy_at_298_K_kJ_per_mol": {"ωB97M-V": 234.6, "PBE0-D3(BJ)": 232.7, "r²SCAN-D4": 215.5, "ωB97M(2)": 232.3, "CCSD(T)": 234.8}, "agreement": "They agree on its sign, and span 19 kJ/mol, or 8% of ωB97M-V's.", "the_same_in_plane_waves": {"rev-vdW-DF2": 207.5, "r²SCAN+rVV10": 217.3, "optB88-vdW": 204.8, "RPBE": 196.3}, "PBE0-D3(BJ)_entropy_at_298_K_and_1_bar_J_per_mol_K": 17}, "in_PBE0-D3(BJ)": {"imaginary_wavenumber_cm⁻¹": 291, "breaking": [{"bond": "C–H", "length_Å": 1.176, "PBE0_order": 0.66}, {"bond": "C–N", "length_Å": 2.765, "PBE0_order": 0.06}], "forming": [{"bond": "N–H", "length_Å": 1.628, "PBE0_order": 0.19}], "atoms_Å": "C 0.000 0.000 0.000; H -0.671 -0.828 -0.175; H 0.611 0.000 0.891; C 0.204 0.924 -0.955; N 0.362 1.787 -1.758; C 1.862 3.900 -0.793; C 2.595 3.265 -1.808; H 2.796 3.938 -2.641; H 1.814 2.437 -2.103; H 3.505 2.806 -1.422; N 1.247 4.399 0.052; C 0.148 4.585 0.892; C 0.132 5.668 1.663; H -0.713 5.853 2.311; H 0.945 6.380 1.656; C -0.881 3.515 0.791; H -1.755 3.792 1.377; H -1.157 3.350 -0.253; H -0.497 2.552 1.141"}}, "forward_rate_at_300_°C": {"log10_per_s_in_100_Pa_of_N2": {"ωB97M-V": -7.5, "PBE0-D3(BJ)": -7.3, "r²SCAN-D4": -5.7, "ωB97M(2)": -7.2, "CCSD(T)": -7.5}, "in_ωB97M-V": {"at_high_pressure": {"log10_per_s": -7.5, "Arrhenius_energy_kJ_per_mol": 239, "log10_of_the_prefactor_per_s": 14.4}, "log10_of_the_share_of_10_Pa_of_this_reactant_that_this_step_alone_would_split_at_equilibrium": 0.0}}}, {"reaction": "CH3C(CH2)NC(CH3)NCCH2 → CH3C(NH)NCCH2 + CH2CCH2", "how": "an elimination", "products_less_the_molecule": {"enthalpy_at_298_K_kJ_per_mol": {"ωB97M-V": 134.2, "PBE0-D3(BJ)": 149.6, "r²SCAN-D4": 140.7, "ωB97M(2)": 141.5, "CCSD(T)": 136.8}, "agreement": "They agree on its sign, and span 15 kJ/mol, or 11% of ωB97M-V's.", "the_same_in_plane_waves": {"rev-vdW-DF2": 136.3, "r²SCAN+rVV10": 143.3, "optB88-vdW": 134.0, "RPBE": 101.8}, "PBE0-D3(BJ)_entropy_at_298_K_and_1_bar_J_per_mol_K": 164}, "saddle": "In 48 tries the learned potential found no saddle that joins these, which doesn't show that there is none. It has no rate."}], "these_channels_together": {"conditions": "10 Pa of the vapour in 100 Pa of N2. In ωB97M-V at 300 °C the fastest is CH3C(CH2)NC(CH3)NCCH2 → CH3C(CH2)NCCH3 + CH2CN, which has only a ceiling. It's for single molecules, with no oligomer counted.", "fastest_of_them_at_300_°C": "the same in every method", "log10_of_the_ceiling_on_the_forward_rate_per_s": {"100 °C": {"ωB97M-V": -14.1, "PBE0-D3(BJ)": -14.1, "r²SCAN-D4": -11.6, "ωB97M(2)": -13.4, "CCSD(T)": -12.3}, "200 °C": {"ωB97M-V": -6.9, "PBE0-D3(BJ)": -6.9, "r²SCAN-D4": -5.0, "ωB97M(2)": -6.4, "CCSD(T)": -5.5}, "300 °C": {"ωB97M-V": -2.3, "PBE0-D3(BJ)": -2.3, "r²SCAN-D4": -0.6, "ωB97M(2)": -1.8, "CCSD(T)": -1.1}, "400 °C": {"ωB97M-V": 1.0, "PBE0-D3(BJ)": 1.0, "r²SCAN-D4": 2.4, "ωB97M(2)": 1.4, "CCSD(T)": 2.0}}, "spread_across_methods_in_powers_of_ten": {"100 °C": 2.5, "200 °C": 2.0, "300 °C": 1.6, "400 °C": 1.4}, "°C_at_which_the_ceiling_on_the_forward_rate_reaches_0.01_per_s": {"ωB97M-V": 305, "PBE0-D3(BJ)": 305, "r²SCAN-D4": 265, "ωB97M(2)": 295, "CCSD(T)": 275}, "°C_at_which_CH3C(CH2)NC(CH3)NCCH2 → CH3C(CH2)NCCH3 + CH2CN_alone_would_split_1%_of_10_Pa_of_its_reactant_at_equilibrium": {"ωB97M-V": 430, "PBE0-D3(BJ)": 430, "r²SCAN-D4": 380, "ωB97M(2)": 415, "CCSD(T)": 395}}, "species": [{"species": "CH3C(CH2)NC(CH3)NCCH2", "spin_in_ωB97M-V": "singlet", "in_PBE0-D3(BJ)": {"bond_lengths_Å": {"C–H": [1.08, 1.09], "C–C": [1.3, 1.33, 1.49], "C–N": [1.21, 1.26, 1.4, 1.41]}, "dipole_moment_D": 1.3, "highest_filled_level_eV": -6.44, "orbital_gap_eV": 5.92, "zero_point_energy_kJ_per_mol": 406.8, "entropy_at_298_K_J_per_mol_K": 415, "atoms_Å": "C 0.000 0.000 0.000; H 0.731 -0.796 0.010; H -0.647 0.149 0.852; C -0.089 0.793 -1.032; N -0.205 1.452 -2.042; C 0.351 2.704 -2.357; C 1.422 2.647 -3.389; H 1.054 2.143 -4.285; H 2.272 2.069 -3.018; H 1.744 3.656 -3.635; N -0.078 3.800 -1.898; C -1.088 3.872 -0.934; C -0.872 3.612 0.354; H -1.658 3.762 1.083; H 0.097 3.286 0.708; C -2.392 4.363 -1.475; H -3.128 4.478 -0.680; H -2.253 5.322 -1.978; H -2.781 3.663 -2.219"}}, {"species": "CH3C(CH2)NCCH3", "spin_in_ωB97M-V": "doublet", "in_PBE0-D3(BJ)": {"bond_lengths_Å": {"C–H": [1.08, 1.09], "C–C": [1.33, 1.47, 1.49], "C–N": [1.23, 1.4]}, "atoms_Å": "C 0.000 0.000 0.000; H 0.668 -0.379 -0.761; H -0.848 0.598 -0.305; C 0.214 -0.261 1.288; C 1.357 -1.074 1.799; H 1.985 -1.421 0.980; H 0.990 -1.938 2.358; H 1.964 -0.485 2.490; N -0.692 0.261 2.224; C -0.646 0.118 3.449; C -1.550 0.626 4.497; H -1.958 -0.209 5.070; H -0.991 1.247 5.200; H -2.370 1.210 4.068"}}, {"species": "CH2CN", "spin_in_ωB97M-V": "doublet", "in_PBE0-D3(BJ)": {"bond_lengths_Å": {"C–H": [1.08], "C–C": [1.38], "C–N": [1.17]}, "atoms_Å": "C 0.000 0.000 0.000; H 0.649 0.857 0.109; H -0.564 -0.137 -0.911; C -0.109 -0.915 1.022; N -0.201 -1.690 1.887"}}, {"species": "CH2CNH", "spin_in_ωB97M-V": "singlet", "in_PBE0-D3(BJ)": {"bond_lengths_Å": {"C–H": [1.08], "C–C": [1.3], "C–N": [1.22], "N–H": [1.02]}, "atoms_Å": "C 0.000 0.000 0.000; H 0.925 0.559 -0.013; H -0.065 -0.912 0.576; C -1.037 0.432 -0.663; N -1.966 0.773 -1.373; H -2.647 1.400 -0.952"}}, {"species": "CH3C(CH2)NCCH2", "spin_in_ωB97M-V": "singlet", "in_PBE0-D3(BJ)": {"bond_lengths_Å": {"C–H": [1.08, 1.09], "C–C": [1.31, 1.33, 1.49], "C–N": [1.22, 1.41]}, "atoms_Å": "C 0.000 0.000 0.000; H 0.644 -0.488 0.718; H 0.419 0.350 -0.934; C -1.270 0.165 0.257; N -2.470 0.229 0.454; C -3.128 1.301 1.088; C -4.449 1.217 1.226; H -4.982 0.351 0.860; H -5.007 2.009 1.705; C -2.301 2.451 1.558; H -1.549 2.116 2.276; H -2.922 3.211 2.028; H -1.761 2.904 0.723"}}, {"species": "CH2CCH2", "spin_in_ωB97M-V": "singlet", "in_PBE0-D3(BJ)": {"bond_lengths_Å": {"C–H": [1.08], "C–C": [1.3]}, "atoms_Å": "C 0.000 0.000 0.000; H -0.101 0.753 0.773; H -0.840 -0.154 -0.668; C 1.090 -0.696 -0.121; C 2.181 -1.391 -0.241; H 2.994 -1.053 -0.872; H 2.307 -2.331 0.285"}}, {"species": "CH3C(NH)NCCH2", "spin_in_ωB97M-V": "singlet", "in_PBE0-D3(BJ)": {"bond_lengths_Å": {"C–H": [1.08, 1.09], "C–C": [1.3, 1.49], "C–N": [1.22, 1.26, 1.43], "N–H": [1.02]}, "atoms_Å": "C 0.000 0.000 0.000; H -0.583 -0.522 -0.746; H -0.459 0.270 0.941; C 1.246 0.301 -0.233; N 2.435 0.502 -0.413; C 2.958 1.688 -1.008; C 1.987 2.713 -1.489; H 2.530 3.555 -1.911; H 1.355 3.058 -0.667; H 1.324 2.287 -2.244; N 4.204 1.847 -1.118; H 4.688 1.037 -0.734"}}], "relaxed_again_in_plane_waves": {"method": "From the same search, relaxed in rev-vdW-DF2 with the spin held, and with vibrations by finite differences. Its entropy is harmonic, at 1 bar, with softer modes raised to 50 cm⁻¹.", "species": [{"species": "CH3C(CH2)NC(CH3)NCCH2", "in_rev-vdW-DF2": {"spin": "singlet", "entropy_at_298_K_J_per_mol_K": 425, "wavenumbers_cm⁻¹_(imaginary_as_negative)": "48 56 110 134 161 174 192 318 346 372 424 460 523 530 613 619 658 694 767 823 847 922 950 986 1020 1031 1035 1130 1258 1265 1352 1356 1385 1402 1422 1423 1424 1440 1626 1645 2085 2939 2951 2991 3006 3039 3062 3066 3078 3150 3163"}}]}, "notes_on_the_results": {"doubts": ["The total lacks CH3C(CH2)NC(CH3)NCCH2 → CH3C(NH)NCCH2 + CH2CCH2, which has no rate but may be faster."]}, "run_times": ["search over shapes, conformers and spins, with the learned potential OrbMol-v2, 7 runs (5 to 19 atoms): 12 to 89 s each on 4 vCPUs (AMD EPYC).", "rev-vdW-DF2 relaxations and vibrations in plane waves, in the DFT code (19 atoms): 2,744 s on 8 vCPUs (AMD EPYC).", "single points in four functionals in plane waves, in the DFT code, in which at least one calculation stopped for want of memory, 3 runs (19 atoms): 71 to 96 s each on 8 vCPUs (AMD EPYC).", "single points in four functionals in plane waves, in the DFT code, 3 runs (19 atoms): 153 to 160 s each on 16 vCPUs (AMD EPYC).", "PBE0-D3(BJ) relaxations and vibrations, in the DFT code (19 atoms): 131 s on 8 vCPUs (AMD EPYC).", "single points in four functionals, with PBE0's charges and bond orders, in the DFT code, 2 runs (19 atoms): 84 to 86 s each on 8 vCPUs (AMD EPYC).", "survey of the ways to fall apart, with the learned potential OrbMol-v2 (19 atoms): 92 s on 4 vCPUs (AMD EPYC).", "CCSD(T) in a triple-zeta basis, and MP2 in a quadruple-zeta one, in the DFT code, 5 runs (12 to 19 atoms): 25 to 436 s each on 16 vCPUs (AMD EPYC).", "PBE0-D3(BJ) relaxations and vibrations, in the DFT code, 6 runs (5 to 14 atoms): 21 to 127 s each on 4 vCPUs (AMD EPYC).", "single points in four functionals, with PBE0's charges and bond orders, in the DFT code, 6 runs (5 to 14 atoms): 15 to 85 s each on 4 vCPUs (AMD EPYC).", "single points in four functionals in plane waves, in the DFT code, 6 runs (5 to 14 atoms): 70 to 203 s each on 8 vCPUs (AMD EPYC).", "CCSD(T) in a triple-zeta basis, and MP2 in a quadruple-zeta one, in the DFT code, 3 runs (5 to 7 atoms): 6 to 13 s each on 4 vCPUs (AMD EPYC).", "search for a saddle point, with the learned potential OrbMol-v2, 3 runs (19 atoms): 569 to 648 s each on 4 vCPUs (AMD EPYC).", "PBE0-D3(BJ) saddle search and vibrations, in the DFT code (19 atoms): 472 s on 8 vCPUs (AMD EPYC)."]}